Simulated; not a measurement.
{"formula": "V2Se3", "space_group": "P-1", "property": "band gap and magnetic moments under pressure", "method": {"name": "r²SCAN, from cells of slightly less and more volume with the shape and atoms relaxed, at 0 K", "program": "dft", "known_error": "In our tests of r²SCAN on nine mostly stiff crystals without moments, the gap's dE/d ln V was on average 1.0 eV from the measured one and its dE/dP 7 meV per GPa, though a soft crystal's error per GPa can be many times that, and those tests say nothing of a magnet's slopes."}, "notes": ["The remaining notes are on the crystal's structure and ground state.", "r²SCAN can choose the wrong magnetic order, or give one to a crystal that really has none."], "caution": "The crystal's structure or ground state is in some doubt; see the notes after the results.", "values": {"gap_slope_with_pressure_meV_per_GPa": null, "gap_slope_with_log_volume_eV": null, "least_direct_gap_slope_with_log_volume_eV": null, "log_moment_slope_with_log_volume": 0.33, "hydrostatic_bulk_modulus_GPa": 65.0}, "structure": {"cell": {"a": 6.916, "b": 7.253, "c": 8.651, "alpha": 90.57, "beta": 104.54, "gamma": 104.71}, "sites": [["V", "2i", 0.0155, 0.2458, 0.0314], ["V", "2i", 0.3016, 0.5485, 0.3259], ["V", "2i", 0.3208, 0.1095, 0.3156], ["V", "2i", 0.3368, 0.3237, 0.8214], ["Se", "2i", 0.033, 0.2515, 0.3186], ["Se", "2i", 0.0572, 0.7703, 0.2811], ["Se", "2i", 0.2738, 0.5675, 0.0252], ["Se", "2i", 0.2783, 0.0674, 0.0203], ["Se", "2i", 0.3884, 0.5906, 0.6355], ["Se", "2i", 0.4241, 0.1147, 0.6292]], "relaxed_in": "r²SCAN", "starting_structure": "a guess, made by putting other elements into another crystal's structure, and relaxing or resizing it with learned potentials"}, "ground_state": {"method": "r²SCAN", "program": "dft", "energy_above_hull_meV_per_atom": 4, "band_gap_eV": 0.05, "magnetic_order": "ferromagnetic"}, "notes_on_the_results": {"notes": ["With 1% less and more volume (steps of 0.01 in ln V), and the shape and atoms relaxed, in the same magnetic order, the pressure changes by +0.67 and −0.63 GPa, which is a bulk modulus of 65.0 GPa. Each 1% of volume changes a by 0.39%, b by 0.27% and c by 0.38%, and the angles too.", "The r²SCAN gap falls under 0.05 eV, which counts as none, when squeezed, so no slope is given. From the squeezed cell to the stretched one, the conduction bands begin 0.044, 0.052 and 0.060 eV above the top of the valence bands.", "The integral of the spin density's size, which is 0.99 μB per atom, changes by −0.33% when squeezed and by +0.33% when stretched, so d ln m/d ln V is 0.33. The net moment doesn't change.", "The remaining notes are on the crystal's structure and ground state.", "Calculated moments can open a gap as narrow as this crystal's in one that is really a metal, as r²SCAN's do in TaSe₂, though a real gap may also be wider."]}, "run_times": {"this_property": ["r²SCAN relaxation in a fixed cell, 9 runs (20 atoms, 245 k-points, spin-polarised): from 3.8 min (3 steps) to 9.0 min (7 steps) on 16 vCPUs (Intel Xeon), summing to 53 min.", "r²SCAN single point with band energies, 3 runs (20 atoms, 245 k-points, bands at 310 k-points, spin-polarised): 84 s to 5.2 min each on 16 vCPUs, summing to 11 min.", "Together these used 17 vCPU-hours."]}}